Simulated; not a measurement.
{"fragment": "SiH2I2", "formula": "SiH2I2", "covered_by": "acac*, 3 in the cell, or 1.9 a nm²", "abbreviations": {"acac": "acetylacetonate, C5H7O2"}, "face": "NiSi(111)", "about": "Part of a network of reactions for the thermal atomic layer deposition of NiSi on itself. The slab was cut from the crystal at rev-vdW-DF2's lattice (a = 5.156, b = 3.364, c = 5.600 Å), and is 8.2 Å thick, with its lowest 57% of atoms held and Ni and Si outermost. In rev-vdW-DF2 it had the lowest surface energy, by only 1 to 3%, of 39 endings of 9 low-index faces that aren't polar, each in its smallest cell, at chemical potentials midway between those of the film's equilibria with its two neighbouring solids. In rev-vdW-DF2's tests of this slab with Cl, CO and an adatom, a finer k-mesh than the energies' moved an energy of adsorption by up to 0.01 eV (0.8%), a wider cell (where the site was the same) by 0.009 eV (0.7%), and more held layers by 0.03 eV (2.3%), where the percentages are of those energies' mean size.", "method": "Plane-wave PAW DFT in our DFT code. rev-vdW-DF2 made the structures and vibrations, from starts that learned potentials proposed, and r²SCAN+rVV10, optB88-vdW and RPBE are single points on those structures. optB88-vdW is close kin to rev-vdW-DF2, so their agreement shows little. RPBE has no dispersion, so it binds large fragments too weakly, to the slab and to each other. A star marks what is adsorbed. Energies are electronic, with no zero-point energy unless they say so. PET-MAD ran with D3 dispersion. The slab is Ni56Si64, with its lowest 68 atoms held, in a cell of 1.54 nm² by 27.5 Å, with a dipole correction. Its k-mesh is 2×2 shifted for structures and 3×3 shifted for energies, which are extrapolated from a Gaussian smearing of 0.2 eV. Each energy had a search for lower electronic states. rev-vdW-DF2's also tested for a magnet, and the other methods have spin only where it found one. In a bond or a structure the slab's atoms are marked (s) and the layer's (l), and z is from the slab's highest atom under the layer alone. Atoms count as bonded within 1.22 times the sum of their covalent radii plus 0.1 Å, and hollows of different stacking aren't told apart. Wavenumbers are with the slab held still, so by the reduced mass the stretch of a bond to one of its atoms is too low, by up to about half where that atom is much the lighter. The layer is held still too, so the stretch of a heavy atom's bond to one of its light atoms can be several times too low. The layer's copies are spectators, and whatever the equation names is added to them. Every structure has that same count, which stay whole on the slab but are arranged anew, and its energy is taken against the layer alone, as its own search arranged it, which needn't be the lowest way. What is added can squeeze the spectators into the rest of a small cell, which can cost more than on a wide face at this coverage. Only a metal atom that is added, bare or in a complex, may bond to spectators, and not if one of its ligands is their like. Any other bond to one counts as another species, and so as another step. Whether such a layer would form, or last at a process's temperature, isn't tested here.", "the_layer_alone_in_rev-vdW-DF2": {"copies_by_their_bonds": {"C to 1 Ni; C to 1 Si; O to 1 Si (×2)": 2, "C to 1 Si (×2); O to 1 Ni; O to 1 Si": 1}}, "known_errors": ["Against 9 binding energies of H, O and small molecules on Ru, Rh and Ir, derived from measurements, the mean absolute error was 0.33 eV (29% of the mean size) in rev-vdW-DF2, 0.49 (43%) in r²SCAN+rVV10, 0.33 (29%) in optB88-vdW and 0.29 (25%) in RPBE. In rev-vdW-DF2, all of them were too strong. RPBE's error is mostly that of NH₃ and two alkanes, which it binds too weakly or not at all. In rev-vdW-DF2, 7 differences between them of over 0.2 eV (0.61 on average) were 25% off, and 100% had the right sign. So rev-vdW-DF2 missed our pass mark (0.2 eV and 25%, with differences under 50% off and 85% right in sign). Trends between faces are barely tested. No measured case had a halogen, a precursor or a large ligand, or was on Mo or a compound.", "That check is of clean faces. Among spectators only two values were checked, water's binding among O on Ru and CO's barrier to burning among O on Rh (with 0.44 of a layer, against the measured 0.5), and the mean absolute error was 0.18 eV (20% of the mean size) in rev-vdW-DF2, 0.33 (37%) in r²SCAN+rVV10, 0.18 (21%) in optB88-vdW and 0.27 (30%) in RPBE. These are too few for a pass.", "A lower arrangement may exist. A fragment that is no step's reactant has seldom had such a start.", "Of 161 random states and tops on covered faces, a search twice as long from another seed found one lower by over 0.1 eV for 29 (18%), by 1.12 eV at most, and only a higher one for 25. It found one for 1 of the 2 that had none.", "In 14 random cases with no spin in the narrower cells, VASP's r²SCAN+rVV10 gave the saddles' heights over their two ends within 0.008 eV of this program's on average (1.0% of their mean size), and 0.04 eV at worst."], "search": "The learned potential PET-MAD relaxed 56 starts, and then 120 changes to the lowest. The starts brought the free molecule down onto the layer or into a hole in it, or took its poses from the clean face, so a lower form may lie behind a barrier. Another learned potential relaxed the lowest again. DFT relaxed 5 of the proposed structures.", "reaction": "SiH2I2(g) → SiH2I2*", "its_energy_eV": {"covered": {"rev-vdW-DF2": -0.64, "r²SCAN+rVV10": -0.67, "optB88-vdW": -0.81, "RPBE": 0.42, "range": "1.23 eV, 194% of their mean size (0.17 eV without RPBE)", "signs": "differ, but only by RPBE's"}, "clean": {"rev-vdW-DF2": -0.68, "r²SCAN+rVV10": -0.73, "optB88-vdW": -0.75, "RPBE": 0.23}}, "rise_from_the_clean_face_eV": {"rev-vdW-DF2": 0.04, "r²SCAN+rVV10": 0.06, "optB88-vdW": -0.06, "RPBE": 0.2, "range": "0.26 eV, of values near zero (0.12 eV without RPBE)", "signs": "differ"}, "in_rev-vdW-DF2": {"bonded": "no bond to the slab", "bonded_on_the_clean_face": "I to 1 Si", "bonds_to_the_slab_Å": "none, and the nearest contact is 2.77 Å", "own_bonds_Å": {"I1–Si2": 2.47, "Si2–H3": 1.48, "Si2–H4": 1.48, "Si2–I5": 2.48}, "bader_charge_e": -0.02, "bader_charges_e": {"I1": -0.51, "Si2": 2.25, "H3": -0.62, "H4": -0.62, "I5": -0.52}, "work_function_eV": {"the_layer_alone": 3.85, "with_it": 4.13}, "wavenumbers_cm-1": "14 20 24 29 42 81 155 295 357 516 631 696 848 2187 2251", "to_the_nearest_spectators_Å": ["H3–H(l) 1.98", "H4–H(l) 2.12", "Si2–O(l) 3.05"], "structure_Å": "I1 0.00 0.00 3.54; Si2 -1.84 -1.61 3.15; H3 -1.24 -2.91 2.76; H4 -2.72 -1.01 2.12; I5 -3.13 -1.95 5.24; H(l) -0.05 -4.48 2.95; H(l) -3.87 0.72 2.51; O(l) -3.86 -3.36 1.69"}, "notes": ["Some of the clean face's values are from a cell of another width.", "SiH2I2* is bound differently on the clean face (I to 1 Si), so the two faces' values are of unlike states."], "doubts": ["Some of these results are doubtful; see the notes after them."], "notes_on_the_results": {"doubts": ["In rev-vdW-DF2 1 of 3 starts of SiH2I2* on the clean face didn't stay as they were. The lowest of those became SiH2I* + I*, 1.44 eV below the given state, which may be short-lived."]}, "run_times": ["a search for a fragment's layers with the learned potential PET-MAD (190 atoms): 1,984 s on 16 vCPUs (AMD EPYC).", "anneals by molecular dynamics, and relaxations with a learned potential, and not DFT (162 atoms): 159 s on one shared H100.", "relaxations with a learned potential, and not DFT, 2 runs (162 to 167 atoms): 2 to 3 s each on one shared H100.", "rev-vdW-DF2 relaxation of a slab in our DFT code, 9 runs (162 to 167 atoms): 160 to 1,520 s each on 16 vCPUs (AMD EPYC, Intel Xeon).", "rev-vdW-DF2 single point on a slab in our DFT code, with a search for lower electronic states, 3 runs (162 to 167 atoms): 80 to 921 s each on 16 vCPUs (AMD EPYC, Intel Xeon).", "a search for a fragment's poses with the learned potential PET-MAD (125 atoms): 638 s on 16 vCPUs (Intel Xeon).", "a search for a fragment's poses among spectators with the learned potential PET-MAD (167 atoms): 2,697 s on 16 vCPUs (Intel Xeon).", "r²SCAN+rVV10 single point on a slab in our DFT code, with a search for lower electronic states, 2 runs (162 to 167 atoms): 278 to 442 s each on 16 vCPUs (AMD EPYC).", "optB88-vdW single point on a slab in our DFT code, with a search for lower electronic states, 2 runs (162 to 167 atoms): 122 to 138 s each on 16 vCPUs (AMD EPYC).", "RPBE single point on a slab in our DFT code, with a search for lower electronic states, 2 runs (162 to 167 atoms): 87 to 207 s each on 16 vCPUs (AMD EPYC, Intel Xeon).", "rev-vdW-DF2 force constants of an adsorbate by finite differences in our DFT code (167 atoms): 775 s on 16 vCPUs (AMD EPYC)."]}